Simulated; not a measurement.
{"formula": "C12H12AgCuN3O7", "space_group": "P-1", "property": "effective masses", "method": {"name": "r²SCAN+rVV10 without spin–orbit coupling or phonons, as the bare bands' conductivity masses, averaged over each edge's carriers at 300 K", "program": "The DFT code and BoltzTraP2 26.3.1"}, "notes": ["A carrier's mass is the harmonic mean over directions.", "The distance to the next band is the least at one k-point, among the states within 0.1 eV of the edge.", "A density-of-states mass is that of one band with both spins which would hold as many carriers.", "The moments are held in their order, which a real crystal may have lost at 300 K. Another order, even of nearly the same energy, can halve or double a heavy mass.", "Values are capped at 50 mₑ. A heavier mass is only rough, and the interpolation's noise can make it far too light.", "Coordinates of k are in the reciprocal axes of the conventional cell.", "The remaining notes are on the crystal's structure and ground state.", "Without a U, the gap in r²SCAN+rVV10 of a compound with moments on an open d shell can be several times too narrow.", "r²SCAN+rVV10 can choose the wrong magnetic order, or give one to a crystal that really has none."], "caution": "Some of these results are doubtful; see the notes after them.", "structure": {"cell": {"a": 7.651, "b": 8.145, "c": 13.369, "alpha": 90.1, "beta": 99.33, "gamma": 116.65}, "sites": [["Ag", "2i", 0.0831, 0.0984, 0.3184], ["Cu", "2i", 0.1, 0.5553, 0.8338], ["C", "2i", 0.0734, 0.6703, 0.354], ["C", "2i", 0.0814, 0.879, 0.1161], ["C", "2i", 0.0849, 0.7794, 0.0314], ["C", "2i", 0.0911, 0.3051, 0.0447], ["C", "2i", 0.1186, 0.3556, 0.6323], ["C", "2i", 0.1354, 0.29, 0.5391], ["C", "2i", 0.2507, 0.7753, 0.4354], ["C", "2i", 0.2641, 0.7651, 0.0293], ["C", "2i", 0.2724, 0.2907, 0.0287], ["C", "2i", 0.2943, 0.4369, 0.7091], ["C", "2i", 0.432, 0.8536, 0.1173], ["C", "2i", 0.4862, 0.4599, 0.6837], ["O", "2i", 0.1022, 0.6063, 0.276], ["O", "2i", 0.1041, 0.3977, 0.1232], ["O", "2i", 0.1763, 0.8027, 0.7464], ["O", "2i", 0.2874, 0.6817, 0.9576], ["O", "2i", 0.2948, 0.4896, 0.7976], ["O", "2i", 0.2984, 0.0191, 0.647], ["O", "2i", 0.4366, 0.8391, 0.6838], ["N", "2i", 0.0845, 0.9649, 0.1861], ["N", "2i", 0.151, 0.2371, 0.4621], ["N", "2i", 0.3074, 0.8873, 0.6914], ["H", "2i", 0.2348, 0.8777, 0.4805], ["H", "2i", 0.235, 0.1521, -0.0013], ["H", "2i", 0.2705, 0.6783, 0.4872], ["H", "2i", 0.3377, 0.3841, 0.9714], ["H", "2i", 0.3837, 0.8423, 0.4017], ["H", "2i", 0.3814, 0.33, 0.0987], ["H", "2i", 0.3805, 0.8056, 0.1884], ["H", "2i", 0.3978, 0.4931, 0.2489], ["H", "2i", 0.4703, 0.3317, 0.649], ["H", "2i", 0.4473, 0.1782, 0.8911], ["H", "2i", 0.4859, 1.0032, 0.1222], ["H", "2i", 0.4706, 0.4368, 0.3718]], "relaxed_in": "r²SCAN+rVV10", "starting_structure": "a measured one from the Crystallography Open Database"}, "values": {"electron_mass_mₑ": "over 50", "electron_masses_by_direction_mₑ": {"at 2° from a": 35, "at 9° from the normal to the ab plane": "over 50", "at 14° from the normal to the ac plane": "over 50"}, "electron_density_of_states_mass_mₑ": 13, "effective_density_of_conduction_states_at_300_K_per_cm3": 1.2e+21, "conduction_bottom_at": "zone-boundary point k = (0.5, −0.5, 0)", "distance_to_the_next_conduction_band_of_its_spin_eV": 0.0, "distance_to_the_conduction_bottom_of_the_other_spin_eV": 1.07, "hole_mass_mₑ": 16, "hole_masses_by_direction_mₑ": {"along [1−10]": 8.5, "at 11° from [110]": 21, "at 10° from the normal to the ab plane": 49}, "hole_density_of_states_mass_mₑ": 5.5, "effective_density_of_valence_states_at_300_K_per_cm3": 3.2e+20, "valence_top_at": "zone-boundary point k = (0.5, 0, 0)", "distance_to_the_next_valence_band_of_its_spin_eV": 0.03, "distance_to_the_valence_top_of_the_other_spin_eV": 0.13}, "ground_state": {"method": "r²SCAN+rVV10", "program": "dft", "energy_above_hull_meV_per_atom": 371, "magnetic_order": "ferromagnetic", "kind_of_order_is_decided_in_this_method": false}, "notes_on_the_results": {"notes": ["The conduction band comes within 0.02 eV of its bottom at the zone-boundary point k = (0.5, 0, 0) too.", "Electrons, whose edge lies at the zone-boundary point k = (0.5, −0.5, 0): 35.2 mₑ at 2° from a, 500 at 9° from the normal to the ab plane and 3500 at 14° from the normal to the ac plane, with a harmonic mean of 98. Their band comes within 0.02 eV of that edge at the zone-boundary point k = (0.5, 0, 0), where the gap counts as direct. Their density-of-states mass, that of one band with both spins which would hold as many carriers as all their valleys do, is 13.5 mₑ. At the edge's own wavevector, the next band of its spin lies 0.01 eV higher. Among the states within 0.1 eV of the edge, that vertical distance falls to zero. The other spin's edge lies about 1.07 eV higher.", "HSE06 puts the conduction bottom at zone-boundary point k = (0.5, 0, −0.5), so the electrons' masses may differ from these.", "HSE06 puts the valence top at zone-boundary point k = (0.5, 0, −0.5), so the holes' masses may differ from these.", "The gap of these bands, 1.62 eV, is well under HSE06's, 3.73, but HSE06 can overstate the gaps of such compounds, so either may be the nearer.", "The remaining notes are on the crystal's structure and ground state.", "Its volume ends 5% smaller than in the measured structure from which it began. The calculation leaves out thermal and zero-point expansion.", "The magnetic order is undecided, since the lowest states are too close to rank with confidence."], "on_the_method": {"known_error": "We have no test on magnets or on bands as narrow as its electrons' and holes', whose masses depend strongly on the functional, and whose real carriers often hop as small polarons."}}, "run_times": {"this_property": ["r²SCAN+rVV10 single point with band energies, 4 runs (72 atoms, 60 k-points, spin-polarised): from 82 s (bands at 42 k-points) to 4.3 min (bands at 320 k-points) on 16 vCPUs (AMD EPYC), summing to 12 min.", "BoltzTraP2, band interpolation and Boltzmann transport (72 atoms, 10 bands, 103 irreducible k-points): 4 s on 4 vCPUs (AMD EPYC).", "Together these used 3.1 vCPU-hours."]}}